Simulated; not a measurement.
{"subject": "Segregation of B to the coincidence interface of Mo(110) with TiN(001)", "series": ["Guests at the coincidence interface of Mo(110) with TiN(001), in which the guest changes", "B at the interfaces of Mo (bcc), in which the other material or the faces that meet changes"], "method": "Plane-wave PAW r²SCAN, at a cutoff of 510 eV, with no spin–orbit coupling, zero-point energy or entropy. The periodic cell has 150 sites and one guest for every 0.84 nm² of the interface, 8.2 Å from its images. Its size is fixed, and its second interface, whose atoms are held, is 13.4 Å away across the Mo. The learned potential PET-MAD proposed forms at the interface from 70 starts. r²SCAN relaxed 7 of those forms, mostly the likeliest to be lowest. The perfect crystal, in a cell of 128 sites, was searched likewise. The starts had the guest both on sites and in holes, and an atom that it replaces goes to the perfect crystal. A guest beside a vacancy wasn't tried, and a large one may lie lower there. Nor was it tried on the sites of the TiN or inside that, where it may lie lower. Relaxations ran to 0.015 eV/Å, looser than the program's default, on 5 k-points with a Gaussian smearing of 0.25 eV. Each energy is a single point on 30 k-points, at a smearing of 0.15 eV, with a search for lower electronic states, extrapolated to no smearing. In those the program solves a few k-points and interpolates to the rest, which isn't its default, and the search's trials take a coarser mesh. The other cells' meshes are about as dense. The other methods are such single points on r²SCAN's lowest structures, scaled to their own volume of Mo: PBEsol (480 eV, lengths × 0.9932) and RPBE (480 eV, lengths × 1.008). Neighbours are an element's atoms up to 1.25 times as far as its nearest. A segregation energy is a form's energy less that of the guest's lowest form in the perfect crystal, so a negative one means that the interface binds it. Whether the guest would dissolve or precipitate isn't tested.", "known_errors": "In our tests on 6 cases at interfaces, twice the area moved the lowest segregation energy by 0.04 eV on average (8% of the mean size, and at most 0.11 eV), and the change in the work of separation by 0.07 eV on average (8% of the mean size, and at most 0.18 eV). Harder searches on other potentials found a form over 0.05 eV lower, in the bulk or at the interface, in none of 20 random cases, and on the faces in 4 of 20. None of those tests had a compound wire or SiO2. ", "lab_check": "Too few measurements could be compared to pass or fail our segregation energies at interfaces. Against the only one, a loosely measured enthalpy at Al's interface with Al₂O₃, r²SCAN bound the guest too weakly, by 57% of the measured size.", "clean_interface": {"method": "r²SCAN", "surface_cells_of_wire_and_partner": [12, 10], "angle_between_their_shortest_lattice_vectors_deg": 26.2, "wire_strain_percent": 0, "partner_principal_strains_percent": [-1.9, -4.1], "wire_thickness_A": 13.4, "partner_thickness_A": 8.8, "wire_atoms_in_a_full_layer": 12, "wire_atoms_added_at_the_interface": -2, "wires_outer_layers": [{"atoms": 10, "spacing_from_the_partners_first_layer_A": 2.15}], "pairs_across_the_interface": {"Mo-N": {"shortest_A": 2.19, "within_2.7_A": {"pairs_per_nm2": 11.9, "mean_A": 2.21}}, "Mo-Ti": {"shortest_A": 2.7, "within_3.77_A": {"pairs_per_nm2": 47.5, "mean_A": 2.96}}}, "parted_face": "The faces keep the interface's own arrangement or number of atoms, so they aren't both perfect.", "work_of_adhesion_against_a_perfect_face_J_m2": 2.2, "work_of_parting_one_layer_within_the_wire_J_m2": 5.0, "found_by": "learned potentials' searches over translations and the number of the wire's atoms, with the lowest forms relaxed in r²SCAN. The orientation and termination were chosen, and the interface was kept sharp."}, "in_the_perfect_crystal": [{"form": "interstitial", "r²SCAN": {"nearest_site_of_the_clean_cell_A": 1.58, "guest_to_neighbours_A": {"Mo": [1.98, 1.98, 2.2, 2.2, 2.21, 2.21]}, "guest_Voronoi_volume_A3": 9.6, "largest_move_of_the_host_A": 0.41, "guest_Bader_charge_e": -1.09}}, {"form": "in place of Mo", "r²SCAN": {"site_without_the_guest": {"neighbours": "14 Mo at a mean 2.91 Å", "Voronoi_volume_A3": 15.6}, "guest_off_that_site_A": 0.5, "guest_to_neighbours_A": {"Mo": [2.45, 2.45, 2.45, 2.46, 2.62, 3.01, 3.02, 3.03, 3.03]}, "guest_Voronoi_volume_A3": 14.9, "largest_move_of_the_host_A": 0.05, "guest_Bader_charge_e": -0.77, "above_the_lowest_eV": 0.35}}], "at_the_interface": [{"form": "interstitial, 1.7 Å from the plane", "such_places_per_nm2": 1.19, "r²SCAN": {"nearest_site_of_the_clean_cell_A": 2.14, "guest_to_neighbours_A": {"Mo": [2.29, 2.29, 2.34, 2.34, 2.38, 2.38, 2.7, 2.7], "Ti": [2.43]}, "guest_Voronoi_volume_A3": 11.0, "largest_move_of_the_host_A": 0.17, "guest_Bader_charge_e": -1.2, "segregation_energy_eV": -4.03}}, {"form": "interstitial, 1.6 Å from the plane", "such_places_per_nm2": 2.37, "r²SCAN": {"nearest_site_of_the_clean_cell_A": 1.98, "guest_to_neighbours_A": {"Mo": [2.26, 2.27, 2.31, 2.31, 2.41, 2.44, 2.49], "Ti": [2.42]}, "guest_Voronoi_volume_A3": 10.9, "largest_move_of_the_host_A": 0.29, "guest_Bader_charge_e": -1.2, "segregation_energy_eV": -3.8}}, {"form": "interstitial, 1.4 Å from the plane", "such_places_per_nm2": 1.19, "r²SCAN": {"nearest_site_of_the_clean_cell_A": 1.81, "guest_to_neighbours_A": {"Mo": [2.16, 2.16, 2.35, 2.35, 2.41, 2.42], "Ti": [2.25]}, "guest_Voronoi_volume_A3": 11.0, "largest_move_of_the_host_A": 0.36, "guest_Bader_charge_e": -1.22, "segregation_energy_eV": -3.37}}, {"form": "interstitial, 1.6 Å from the plane", "such_places_per_nm2": 2.37, "r²SCAN": {"nearest_site_of_the_clean_cell_A": 1.53, "guest_to_neighbours_A": {"Mo": [2.24, 2.26, 2.27, 2.31, 2.39, 2.41, 2.56], "Ti": [2.4]}, "guest_Voronoi_volume_A3": 10.8, "largest_move_of_the_host_A": 0.73, "guest_Bader_charge_e": -1.19, "segregation_energy_eV": -3.3}}, {"form": "interstitial, 1.4 Å from the plane", "such_places_per_nm2": 2.37, "r²SCAN": {"nearest_site_of_the_clean_cell_A": 1.8, "guest_to_neighbours_A": {"Mo": [2.15, 2.16, 2.26, 2.32, 2.43, 2.48], "Ti": [2.27]}, "guest_Voronoi_volume_A3": 10.9, "largest_move_of_the_host_A": 0.36, "guest_Bader_charge_e": -1.19, "segregation_energy_eV": -3.17}}, {"form": "interstitial, 1.4 Å from the plane", "such_places_per_nm2": 2.37, "r²SCAN": {"nearest_site_of_the_clean_cell_A": 1.74, "guest_to_neighbours_A": {"Mo": [2.12, 2.13, 2.2, 2.27, 2.39], "Ti": [2.28]}, "guest_Voronoi_volume_A3": 10.7, "largest_move_of_the_host_A": 0.51, "guest_Bader_charge_e": -1.15, "segregation_energy_eV": -2.55}}], "lowest_form": {"segregation_energy_eV": {"r²SCAN": -4.03, "PBEsol": -4.05, "RPBE": -3.69}, "agreement": "The methods agree on the sign. In r²SCAN, PBEsol and RPBE the interface binds the guest. They span 0.36 eV, or 9% of the largest."}, "cohesion": {"method": "The cell is parted between its two materials by 13 Å of vacuum, with a dipole correction, and relaxed. The change in the work of separation is the guest's energy on the faces less that in its lowest form at the interface (Rice and Wang's measure), so a positive one strengthens it and a negative one embrittles it. This is ideal brittle parting, with no plasticity, and it matters only as far as the guest gathers there. r²SCAN relaxed 8 of the potential's forms on the faces. Places that would also send a loosely bound Mo atom of the face to the perfect crystal aren't counted. The two materials stay joined at the cell's second interface.", "lab_check": "This sort missed its lab check, of the sign of a guest's effect on adhesion. With the guest in the lowest form that counted on either face, r²SCAN (in some cases r²SCAN+rVV10) had the right sign in 12 of 13 cases where it lowers a measured adhesion, and in 6 of 11 where it raises one (3 of 11 before we found values on oxides' faces unsound, and stopped counting them). With the guest kept on the wire's face those were 9 of 13 and 9 of 11. Most of the measurements are loose, and a bare face can be far more reactive than a real one.", "doubts": ["Some of these results are doubtful; see the notes after them."], "with_the_guest_on_the_face_of_the_wire": {"form": "added, 0.7 Å beneath the outermost plane of the face of Mo, though open to the vacuum", "r²SCAN": {"guest_to_neighbours_A": {"Mo": [2.26, 2.28, 2.29, 2.34, 2.39]}, "largest_move_of_the_host_A": 0.22, "guest_Bader_charge_e": -0.99, "change_in_work_function_eV": 0.06, "segregation_energy_eV": -2.95}, "change_in_work_of_separation_eV_per_guest": {"r²SCAN": 1.07, "PBEsol": 1.17, "RPBE": 1.1}, "at_this_coverage": {"r²SCAN": {"J_m2": 0.2, "percent_of_the_clean_work": 6.9}}, "agreement": "The methods agree on the sign. In r²SCAN, PBEsol and RPBE it raises the work of separation of the interface. They span 0.10 eV, or 9% of the largest."}, "with_the_guest_on_the_face_of_the_other_material": {"form": "added, 1.2 Å beyond the outermost plane of the face of TiN", "r²SCAN": {"guest_to_neighbours_A": {"N": [1.41]}, "largest_move_of_the_host_A": 0.23, "guest_Bader_charge_e": 0.19, "change_in_work_function_eV": 0.93, "segregation_energy_eV": 0.04}, "change_in_work_of_separation_eV_per_guest": {"r²SCAN": 4.07, "PBEsol": 4.34, "RPBE": 4.05}, "at_this_coverage": {"r²SCAN": {"J_m2": 0.77, "percent_of_the_clean_work": 26.1}}, "agreement": "The methods agree on the sign. In r²SCAN, PBEsol and RPBE it raises the work of this parting, which isn't the easiest. They span 0.29 eV, or 7% of the largest."}, "notes_on_the_results": {"doubts": ["So its faces are metastable, and the value of a guest that disturbs them is unsure by up to about 1.6 eV."]}}, "structure": {"about": "The lowest form at the interface, relaxed in r²SCAN, in Å, from the guest outwards. The interface is normal to z.", "cell": [[8.186, 0.0, 0.0], [1.819, 10.29, 0.0], [0.0, 0.0, 22.202]], "atoms": "B 0.00 0.00 0.00; Mo -0.34 2.17 0.63; Mo 0.35 -2.18 0.62; Mo -0.95 -1.32 -1.68; Mo 0.95 1.33 -1.68; Mo 2.32 0.16 0.53; Mo -2.32 -0.16 0.53; Ti 0.00 0.00 2.43; Mo 1.76 -1.26 -1.62; Mo -1.76 1.26 -1.62; N 2.05 0.01 2.72; N -2.05 -0.01 2.72; N 0.06 -2.05 2.76; N -0.06 2.04 2.76; Mo 0.00 0.00 -3.89; Ti 2.01 2.06 2.70; Ti -2.01 -2.06 2.70; Ti -2.10 2.07 2.71; Ti 2.10 -2.08 2.71; Mo -3.64 -1.26 -1.63; Mo 3.64 1.26 -1.63; Mo -0.02 -3.89 -1.60; Mo 0.01 3.89 -1.60; Mo 1.69 4.03 0.65; Mo -1.68 -4.04 0.65; Mo 0.90 -2.59 -3.84; Mo -0.90 2.59 -3.84; Mo 2.73 0.00 -3.85; Mo -2.73 0.00 -3.85; N 0.00 0.00 4.80; Ti 4.09 0.00 2.67; Mo 2.73 -3.81 -1.62; Mo -4.31 -2.41 0.57; Mo -2.74 3.81 -1.63; Mo 4.31 2.41 0.57; Ti -0.10 4.14 2.79; Ti 0.10 -4.14 2.79; Mo -1.97 4.55 0.68; Mo -1.83 -2.58 -3.88; Mo 1.83 2.59 -3.88; Mo 1.98 -4.56 0.68; Mo -2.82 -3.88 -1.66; Mo 2.82 3.88 -1.66; Ti -2.04 -0.01 4.84; Ti 2.04 0.01 4.85; Ti 0.05 -2.04 4.86; Ti -0.05 2.04 4.86; N 4.06 2.07 2.76; N -4.06 -2.07 2.76; N 1.95 4.09 2.82; N -1.95 -4.09 2.82; N -2.13 4.14 2.84; N 2.13 -4.14 2.84; N 2.00 2.05 4.85; N -2.00 -2.06 4.85; N 2.09 -2.06 4.88; N -2.09 2.05 4.88; Mo 3.61 -2.56 -3.85; Mo -3.61 2.56 -3.85; Mo -0.91 -1.29 -6.09; Mo 0.91 1.29 -6.09; N 4.09 0.00 4.84; Ti 4.01 4.10 2.79; Ti -4.01 -4.10 2.79; N -0.09 4.11 4.93; N 0.09 -4.11 4.92; Mo 1.80 -1.28 -6.09; Mo -1.80 1.28 -6.09; Mo -0.91 -5.14 -3.83; Ti 4.05 2.05 4.87; Ti -4.06 -2.05 4.86; Mo 1.82 -5.14 -3.86; Ti 1.95 4.10 4.91; Ti -1.95 -4.10 4.91; Ti 2.13 -4.12 4.93; Ti -2.13 4.12 4.93; Ti 0.00 0.00 7.01; Mo 3.63 1.29 -6.07; Mo -3.63 -1.28 -6.07; Mo -0.01 -3.86 -6.08; Mo 0.01 3.86 -6.08; N 2.05 0.00 7.01; N -2.05 0.00 7.01; N 0.04 -2.05 7.01; N -0.05 2.05 7.01; Mo -3.64 -5.14 -3.86; N 4.00 4.11 4.93; N -4.00 -4.12 4.93; Ti 2.01 2.05 7.02; Ti -2.01 -2.05 7.02; Ti 2.10 -2.05 7.07; Ti -2.10 2.05 7.07; Mo 2.73 -3.85 -6.07; Mo -2.73 3.86 -6.07; Mo 2.72 3.86 -6.08; Mo -2.73 -3.86 -6.08; Ti 4.09 0.00 7.04; Ti 0.09 -4.11 7.09; Ti -0.10 4.11 7.09; Mo 0.00 0.00 -8.37; N 4.05 2.05 7.05; N -4.05 -2.05 7.05; N 1.96 4.12 7.06; N -1.96 -4.12 7.06; N 2.14 -4.11 7.10; N -2.14 4.11 7.10; Mo 2.72 -0.04 -8.28; Mo -2.72 0.04 -8.28; Mo 0.91 -2.60 -8.32; Mo -0.92 2.60 -8.32; Mo 1.79 2.58 -8.34; Mo -1.79 -2.57 -8.34; N 0.00 0.00 9.02; Ti 4.01 4.10 7.08; Ti -4.01 -4.10 7.08; Ti 0.05 -2.01 9.15; Ti -0.06 2.01 9.15; Mo 3.63 -2.55 -8.27; Mo -3.63 2.55 -8.27; Ti 2.08 0.06 9.19; Ti -2.08 -0.06 9.19; N 1.99 2.06 9.08; N -2.00 -2.06 9.08; N 2.07 -2.01 9.24; N -2.07 2.01 9.24; Mo 0.91 5.14 -8.34; Mo 1.79 -5.14 -8.28; Mo -1.79 5.14 -8.28; N 4.09 0.00 9.20; N 0.08 -4.09 9.27; N -0.08 4.09 9.27; Ti 1.93 4.09 9.19; Ti -1.93 -4.09 9.19; Ti 2.09 -4.15 9.25; Ti -2.10 4.15 9.25; Ti 4.08 2.11 9.29; Ti -4.09 -2.11 9.29; Mo 0.93 1.28 -10.46; Mo -0.94 -1.28 -10.46; Mo 1.79 -1.40 -10.62; Mo -1.80 1.40 -10.62; N 3.99 4.11 9.28; N -4.00 -4.11 9.28; Mo 3.58 1.21 -10.41; Mo -3.59 -1.21 -10.41; Mo 2.79 -3.85 -10.36; Mo -2.80 3.85 -10.36; Mo 0.00 -3.92 -10.73; Mo -0.01 3.92 -10.73; Mo 2.80 3.85 -10.44; Mo -2.80 -3.85 -10.44"}, "run_times": ["relaxations with the learned potential PET-MAD, which propose the guest's sites, 4 runs (128 to 150 atoms): 59 to 325 s each on 16 vCPUs (AMD EPYC).", "r²SCAN relaxation, 14 runs (128 to 151 atoms): 151 to 1,210 s each on 8 vCPUs (AMD EPYC, Intel Xeon).", "r²SCAN single point, with a search for lower electronic states, in the DFT code, 9 runs (128 to 151 atoms): 33 to 78 s each on one H200.", "PBEsol stresses of the perfect crystal, for its lattice, in the DFT code (1 atoms): 5 s on 16 vCPUs (AMD EPYC).", "PBEsol single point, with a search for lower electronic states, in the DFT code, 7 runs (129 to 151 atoms): 24 to 38 s each on one H200.", "PBEsol single point, with a search for lower electronic states, in the DFT code (128 atoms): 269 s on 16 vCPUs (AMD EPYC).", "RPBE stresses of the perfect crystal, for its lattice, in the DFT code (1 atoms): 4 s on 16 vCPUs (AMD EPYC).", "RPBE single point, with a search for lower electronic states, in the DFT code, 7 runs (129 to 151 atoms): 17 to 41 s each on one H200.", "RPBE single point, with a search for lower electronic states, in the DFT code (128 atoms): 164 s on 16 vCPUs (AMD EPYC).", "r²SCAN single point, with a search for lower electronic states, in the DFT code, 5 runs (150 to 151 atoms): 660 to 1,322 s each on 16 vCPUs (AMD EPYC, Intel Xeon).", "r²SCAN relaxation, 11 runs (150 to 151 atoms): 19 to 22 s each on one H200.", "r²SCAN relaxation, 6 runs (149 to 151 atoms): 20 to 33 s each on one H100.", "r²SCAN single point, with a search for lower electronic states, in the DFT code (151 atoms): 81 s on one H100.", "PBEsol single point, with a search for lower electronic states, in the DFT code (151 atoms): 40 s on one H100.", "RPBE single point, with a search for lower electronic states, in the DFT code (151 atoms): 42 s on one H100."]}